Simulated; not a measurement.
{"formula": "Fr3MnO4", "space_group": "Imm2", "property": "electric field gradients and quadrupole couplings", "method": {"name": "r²SCAN+U+rVV10 (U = 1.7 eV on Mn)", "program": "dft", "known_error": "In our tests on 74 crystals, none a known magnet or with a U, 83 quadrupole couplings lay typically 10% from the measured ones, but small ones can be far off, and in four salts with nearly degenerate d orbitals Fe's Mössbauer splittings were mostly 1.6 to 3 times too large."}, "notes": ["The gradients are for atoms at rest. Vzz is the tensor's principal value of largest size. A coupling is the size of eQVzz/h, for the isotope's tabulated quadrupole moment Q (Stone, IAEA, INDC(NDS)-0833, 2021). A site's number counts its element's sites in the structure's order.", "We haven't compared a gradient at Fr1 and Fr2 with measurement, so the known error doesn't cover it.", "The gradients are those of the magnetic state, whose order, uneven filling of the orbitals or slight distortion can give a site a gradient or an asymmetry that the structure's symmetry forbids. Where it makes a site's atoms differ, the largest is given. An NQR line leaves out the hyperfine field of that order, which would split it.", "The values leave out spin–orbit coupling.", "The remaining notes are on the crystal's structure and ground state.", "Nearly all the compounds of Fr from which the hull is built are copies of like elements' compounds, so a missing competing phase is likelier than usual.", "In our tests on oxides, the gap in r²SCAN with a U missed measured ones by 0.5 eV on average, and was about as often too wide as too narrow.", "r²SCAN+U+rVV10 can choose the wrong magnetic order, or give one to a crystal that really has none."], "caution": "The crystal's structure or ground state is in some doubt; see the notes after the results.", "structure": {"cell": {"a": 6.367, "b": 8.905, "c": 6.802}, "sites": [["Fr", "2a", 0, 0, 0], ["Fr", "4d", 0, 0.2413, 0.4886], ["Mn", "2b", 0, 0.5, 0.0374], ["O", "4c", 0.2844, 0, 0.6846], ["O", "4d", 0, 0.3419, 0.8988]], "relaxed_in": "r²SCAN+U+rVV10 (U = 1.7 eV on Mn)", "starting_structure": "a guess, made by putting other elements into another crystal's structure, with its cell estimated from like compounds, by learned potentials and a fit to DFT's volumes"}, "values": {"sites": {"Fr1": {"Vzz_1e21_V_per_m2": -13.2, "asymmetry": 0.65}, "Fr2": {"Vzz_1e21_V_per_m2": 26.1, "asymmetry": 0.66}, "Mn": {"Vzz_1e21_V_per_m2": 0.59, "asymmetry": 0.35, "Vzz_axis": "along c", "isotope": "55Mn", "quadrupole_coupling_size_MHz": 4.71, "highest_NQR_line_MHz": 1.38}, "O1": {"Vzz_1e21_V_per_m2": 7.45, "asymmetry": 0.01, "isotope": "17O", "quadrupole_coupling_size_MHz": 4.61, "highest_NQR_line_MHz": 1.38}, "O2": {"Vzz_1e21_V_per_m2": 6.85, "asymmetry": 0.0, "isotope": "17O", "quadrupole_coupling_size_MHz": 4.24, "highest_NQR_line_MHz": 1.27}}}, "ground_state": {"method": "r²SCAN+U+rVV10", "program": "dft", "energy_above_hull_meV_per_atom": 0, "magnetic_order": "antiferromagnetic", "kind_of_order_is_decided_in_this_method": false}, "notes_on_the_results": {"notes": ["By Löwdin's projections, Mn's d orbitals hold 5.11 electrons, and dxy + dx²−y² − (dxz + dyz)/2 − dz² is +0.01, with z along the axis of Vzz. These counts move charge from anions to cations, so they compare only between sites with like neighbours, and to about 0.03 electron. A positive imbalance makes Vzz more positive, but uneven p orbitals, which aren't counted, often outweigh it.", "The remaining notes are on the crystal's structure and ground state.", "An estimate puts this formula's other structure higher. It rests on a stored DFT result in the DFT code's r²SCAN+U, shifted by a fit to the scale of the DFT code's r²SCAN+U+rVV10. Only the shift depends on a structure that a learned potential relaxed.", "The magnetic order is undecided, since the lowest states are too close to rank with confidence.", "The gap depends on the order: in r²SCAN+U+rVV10 and on the same k-points, another state, with a net moment of 2.0 μB per formula unit, has a gap that is 0.16 eV narrower.", "The electrons with a U may settle in several states, and this is the lowest that a search found in this cell."]}, "run_times": {"this_property": ["r²SCAN+U+rVV10 single point with electric field gradients (16 atoms, 96 k-points, spin-polarised): 61 s on 16 vCPUs (Intel Xeon).", "r²SCAN+U+rVV10 single point (16 atoms, 96 k-points, spin-polarised): 58 s on 16 vCPUs (Intel Xeon).", "Together these used 32 vCPU-minutes."]}}